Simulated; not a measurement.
{"formula": "Fe4Co2GeSi", "space_group": "P-4m2", "property": "relaxed structure and formation energy", "method": {"name": "r²SCAN", "program": "dft", "known_error": "On magnetic metals in our tests, it missed measured formation enthalpies by 0.08 eV per atom and volumes by 2% on average. Its competing phases and elements may have used any of our builds. Put on one zero, their energies agreed within 0.13 meV per atom in nine of ten, but about one magnetic run in fifty ended in another state."}, "notes": ["A learned potential took the relaxation's first steps, and DFT finished it. No distortion of lower symmetry was looked for, except any that an order of spins or orbitals brings, so the crystal may be unstable against one.", "The hull is built from a list of measured and predicted phases of these elements, in the same method. Most of those were relaxed by a learned potential and then loosely by DFT, which in a few left the potential's cell as it was.", "In our tests the cohesive energies of 22 transition metals missed by 0.4 eV per atom on average, and a compound carries its elements' errors in proportion.", "The states at the Fermi level are averaged over about 0.1 eV.", "A label such as Fe1 counts that element's sites, in the structure's order.", "Our list of phases has no other structure of this formula, so none was compared.", "r²SCAN puts the magnetic metals Cr, Fe and Co too low in energy beside many of their compounds, so one that has been made can seem unstable, most of all where that element is among its competing phases. In our tests, the formation energies of CoSb, Co₂P, Zr₂Co, HfCo₂, FeGe, FeSi and Cr₃Si lay about 0.1 to 0.2 eV per atom above measured ones, but those of Pt's alloys with Cr or Fe (CrPt₃, FePt, FePt₃ and Fe₃Pt) lay about as far below.", "r²SCAN can give a metal moments that are too large, or that the real one lacks, and can choose the wrong order."], "values": {"formation_energy_eV_per_atom": -0.2, "energy_above_hull_meV_per_atom": 49, "cohesive_energy_eV_per_atom": 4.78, "band_gap_eV": 0.0, "states_at_fermi_level_per_eV_per_atom": 0.65, "unenhanced_sommerfeld_coefficient_mJ_per_K2_per_mol_of_atoms": 1.53, "density_g_per_cm3": 8.23, "volume_Å3_per_atom": 11.15, "magnetic_order": "ferromagnetic", "kind_of_order_is_decided_in_this_method": true, "net_moment_μB_per_formula_unit": 11.16, "dimensions_of_bonding": 3, "is_polar": false, "nearest_neighbours_Å": {"Co–Si": 2.42, "Fe–Co": 2.42, "Fe–Fe": 2.42, "Fe–Ge": 2.45}, "neighbours": {"Fe1": "4 Fe at 2.45 Å, 4 Co at 2.46 Å, 4 Ge at 2.81 Å and 2 Si at 2.82 Å", "Fe2": "4 Co at 2.42 Å, 4 Fe at 2.42 Å, 4 Si at 2.81 Å and 2 Ge at 2.82 Å", "Fe3": "4 Fe (2 at 2.42 and 2 at 2.45 Å), 2 Si at 2.42 Å, 2 Ge at 2.45 Å and 6 Co (1 at 2.76, 4 at 2.81 and 1 at 2.88 Å)", "Co": "10 Fe (4 at 2.42 to 2.46 and 6 at 2.76 to 2.88 Å), 2 Si at 2.42 Å and 2 Ge at 2.46 Å", "Ge": "10 Fe (4 at 2.45, 4 at 2.81 and 2 at 2.82 Å) and 4 Co at 2.46 Å", "Si": "4 Co at 2.42 Å and 10 Fe (4 at 2.42, 4 at 2.81 and 2 at 2.82 Å)"}, "shortest_distances_of_other_pairs_Å": {"Co–Co": 3.94, "Ge–Ge": 3.98, "Si–Si": 3.98, "Ge–Si": 3.98}, "lowest_mixture_of_other_formulas": [{"formula": "Fe4Co5Si3", "space_group": "Imm2", "share_of_atoms": 0.5, "formation_energy_eV_per_atom": -0.4, "structure_is_from": "our own calculations"}, {"formula": "Fe3Ge", "space_group": "Pm-3m", "share_of_atoms": 0.417, "formation_energy_eV_per_atom": -0.075, "structure_is_from": "the Materials Project"}, {"formula": "Co2FeGe", "space_group": "Fm-3m", "share_of_atoms": 0.083, "formation_energy_eV_per_atom": -0.205, "structure_is_from": "the Materials Project"}], "energy_above_that_mixture_meV_per_atom": 49}, "structure": {"cell": {"a": 3.978, "c": 5.635}, "sites": [["Fe", "1a", 0, 0, 0], ["Fe", "1c", 0.5, 0.5, 0.5], ["Fe", "2g", 0, 0.5, 0.2549], ["Co", "2g", 0, 0.5, 0.7445], ["Ge", "1b", 0.5, 0.5, 0], ["Si", "1d", 0, 0, 0.5]], "relaxed_in": "r²SCAN", "before_relaxation": {"source": "a calculated one from the Open Quantum Materials Database", "space_group": "P-4m2", "cell": {"a": 3.992, "c": 5.652}, "sites": [["Fe", "1a", 0, 0, 0], ["Fe", "1c", 0.5, 0.5, 0.5], ["Fe", "2g", 0, 0.5, 0.2554], ["Co", "2g", 0, 0.5, 0.7448], ["Ge", "1b", 0.5, 0.5, 0], ["Si", "1d", 0, 0, 0.5]]}}, "notes_on_the_results": {"notes": ["The formation energy is relative to ferromagnetic bcc Fe, ferromagnetic fcc Co (lower in r²SCAN than its usual form), diamond Ge and diamond Si.", "The relaxed crystal is itself among the listed phases, one from OQMD."]}, "run_times": {"relaxation_and_ground_state": ["The learned potential PET-OMat, first guess at the structure, which DFT may not use (8 atoms): 7 s on 4 vCPUs (Intel Xeon).", "r²SCAN single point (8 atoms, 96 k-points, spin-polarised): 14 s on 4 vCPUs (AMD EPYC).", "r²SCAN relaxation, 5 runs (spin-polarised): from 13 s (8 atoms, 400 k-points, 5 steps) to 41 s (16 atoms, 210 k-points, 7 steps) on 16 vCPUs (AMD EPYC), summing to 1.7 min.", "r²SCAN single point, 20 runs (8 atoms): from 11 s (490 k-points, light settings) to 91 s (490 k-points, spin-polarised, light settings) on 4 vCPUs (AMD EPYC), summing to 9.3 min.", "r²SCAN single point, 6 runs (16 atoms, spin-polarised): from 16 s (256 k-points, light settings) to 56 s (245 k-points, light settings) on 16 vCPUs (AMD EPYC), summing to 3.6 min.", "r²SCAN single point with band energies (8 atoms, 972 k-points, bands at 233 k-points, spin-polarised): 22 s on 16 vCPUs (AMD EPYC).", "Together these used 2.2 vCPU-hours."]}}